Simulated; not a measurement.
{"step": "N2H4* → 2 NH2*", "face": "W(110)", "about": "Part of a network of reactions for the thermal atomic layer deposition of W on itself. The slab was cut from the crystal at rev-vdW-DF2's lattice (a = 3.172 Å), and is 6.7 Å thick, with its lowest 50% of atoms held. In rev-vdW-DF2's tests of this slab with Cl, CO and an adatom, a finer k-mesh than the energies' moved an energy of adsorption by up to 0.04 eV (2.1%), a wider cell (where the site was the same) by 0.010 eV (0.5%), and more held layers by 0.02 eV (0.8%), where the percentages are of those energies' mean size.", "method": "Plane-wave PAW DFT in our DFT code. rev-vdW-DF2 made the structures and vibrations, from starts that learned potentials proposed, and r²SCAN+rVV10, optB88-vdW and RPBE are single points on those structures. optB88-vdW is close kin to rev-vdW-DF2, so their agreement shows little, and RPBE has no dispersion, so it binds large fragments too weakly. A star marks what is adsorbed. Each fragment is alone in its cell on a clean face, where a film that grows is crowded and rough. Energies are electronic, with no zero-point energy unless they say so. The slab is W64, with its lowest 32 atoms held, in a cell of 1.14 nm² by 25 Å, with a dipole correction. Its k-mesh is 3×3 for structures and 3×3 for energies, which are extrapolated from a Gaussian smearing of 0.2 eV. Each energy had a search for lower electronic states. rev-vdW-DF2's also tested for a magnet, and the other methods have spin only where it found one. Wavenumbers are with the slab held still, so by the reduced mass the stretch of a bond to one of its atoms is too low, by up to about half where that atom is much the lighter. Reactants and products are each at their lowest found, and apart, from runs that aren't among those timed here. Free molecules and solids were relaxed in rev-vdW-DF2 too, in cells and meshes of their own, and each method has one cutoff for them and the slab. Atoms count as bonded within 1.22 times the sum of their covalent radii plus 0.1 Å, and hollows of different stacking aren't told apart.", "search": "The learned potential PET-MAD began 18 scans and 40 guesses with the bonds half made, and refined the lowest, which it also tried at 24 other places. Another learned potential climbed from 32 copies of the lowest tops. DFT tried 2 of the lowest paths, and a lower one may exist. Moves between sites and conformers are taken to be faster than the step. One calculator jumped between all these structures, which is the likely cause of any warning on its trajectory's energy.", "known_errors": ["Against 15 barriers of small molecules on Ru, Rh, Ir and NiAl, derived from measurements (three are those of functionals that match molecular beams, one of them RPBE), the mean absolute error was 0.41 eV (46% of the mean size) in rev-vdW-DF2, 0.50 (55%) in r²SCAN+rVV10, 0.35 (39%) in optB88-vdW and 0.16 (18%) in RPBE. On average rev-vdW-DF2 put the 7 from the gas 0.56 eV (77%) too low, the 5 splittings on the surface 0.29 eV (31%) too low and the 3 recombinations 0.28 eV (22%) too high. In rev-vdW-DF2, 29 differences between them of over 0.2 eV (0.87 on average) were 58% off, and 86% had the right sign. So rev-vdW-DF2 missed our pass mark (0.2 eV and 25%, with differences under 50% off and 85% right in sign). RPBE met it. Trends between faces are barely tested. No measured case had a halogen, a precursor or a large ligand, or was on Mo or a silicide.", "A random 162 steps were searched again on PET-MAD alone, about three times as hard and from another seed. In rev-vdW-DF2 its top was over 0.1 eV lower (about 14% of a typical barrier) in 24, and that much higher in 11. Only 10 of the lower ones were converged saddles that lead to the products, and those were at most 0.5 eV lower.", "As a test of the program alone, VASP made r²SCAN+rVV10 single points on the same structures for 1099 steps of smaller fragments without spin. Its barriers differed from our DFT code's by a mean 0.004 eV (0.6% of their mean size), and by at most 0.03."], "outcome": "The top is a saddle that was converged on DFT's forces, with a negative curvature along its mode. DFT relaxations from its two sides gave the structures before and after it. Those could stop at 0.05 eV/Å, so either may be a shelf and no true minimum.", "top_above_the_reactants_eV": {"rev-vdW-DF2": 0.25, "r²SCAN+rVV10": 0.36, "optB88-vdW": 0.21, "RPBE": 0.26, "range": "0.15 eV, 56% of their mean size (0.15 eV without RPBE)"}, "top_above_the_free_molecule_eV": {"rev-vdW-DF2": -1.59, "r²SCAN+rVV10": -1.68, "optB88-vdW": -1.59, "RPBE": -0.77, "range": "0.91 eV, 65% of their mean size (0.09 eV without RPBE)", "signs": "agree"}, "reaction_energy_eV": {"rev-vdW-DF2": -2.76, "r²SCAN+rVV10": -2.91, "optB88-vdW": -2.8, "RPBE": -2.68, "range": "0.23 eV, 8% of their mean size (0.15 eV without RPBE)", "signs": "agree"}, "rates": {"about": "By transition-state theory, at kT/h over the highest in free energy of the top and the two sides, with no tunnelling, diffusion or count of equivalent paths. Where two fragments meet, a constant is per site, and is to be multiplied by both coverages. The adsorbate's atoms vibrate harmonically on a rigid slab, with imaginary modes and those under 50 cm⁻¹ raised to that, which understates the entropy of what is loosely bound.", "°C": [200, 300, 400], "forward": {"rev-vdW-DF2_zero_point_change_to_the_top_eV": -0.1, "rev-vdW-DF2_prefactor_over_the_top_at_300_°C_per_s": "1.2e+13", "log10_rate_constant_per_s": {"rev-vdW-DF2": [11.4, 11.7, 12.0], "r²SCAN+rVV10": [10.2, 10.8, 11.2], "optB88-vdW": [11.8, 12.1, 12.3], "RPBE": [11.3, 11.7, 12.0], "range": [1.6, 1.3, 1.1], "range_without_RPBE": [1.6, 1.3, 1.1]}}, "backward": {"rev-vdW-DF2_zero_point_change_to_the_top_eV": -0.02, "rev-vdW-DF2_prefactor_over_the_top_at_300_°C_per_s": "1.7e+13", "log10_rate_constant_per_s": {"rev-vdW-DF2": [-18.7, -13.1, -9.2], "r²SCAN+rVV10": [-21.4, -15.3, -11.0], "optB88-vdW": [-18.7, -13.1, -9.1], "RPBE": [-17.9, -12.4, -8.6], "range": [3.5, 2.9, 2.4], "range_without_RPBE": [2.7, 2.2, 1.9]}}, "from_the_gas": {"about": "Of an ideal gas that is trapped at every collision, and then either leaves or takes this step, on 15 sites a nm².", "collisions_per_site_and_s_at_10_Pa": [14000.0, 13000.0, 12000.0], "log10_chance_per_collision": {"rev-vdW-DF2": [0.0, 0.0, 0.0], "r²SCAN+rVV10": [0.0, 0.0, 0.0], "optB88-vdW": [0.0, 0.0, 0.0], "RPBE": [0.0, 0.0, 0.0], "range": [0.0, 0.0, 0.0], "range_without_RPBE": [0.0, 0.0, 0.0]}}}, "in_rev-vdW-DF2": {"apart": {"N2H4*": "N to 1 W (×2)", "NH2*": "N to 2 W"}, "along_the_path": {"before": {"eV_against_the_top_on_the_structures_mesh": -0.25, "parting_N1–N4_Å": 1.48, "bonded": "N to 1 W (×2)"}, "top": {"eV_against_the_top_on_the_structures_mesh": 0.0, "parting_N1–N4_Å": 1.78, "bonded": "N to 1 W (×2)"}, "after": {"eV_against_the_top_on_the_structures_mesh": -1.77, "parting_N1–N4_Å": 3.18, "bonded": "N to 1 W (×2)"}}, "at_the_top": {"bonds_to_the_slab_Å": {"N1–W(s)": [2.17], "N4–W(s)": [2.17]}, "own_bonds_Å": {"N1–H2": 1.03, "N1–H3": 1.03, "N1–N4": 1.78, "N4–H5": 1.03, "N4–H6": 1.03}, "bader_charge_e": -0.19, "bader_charges_e": {"N1": -0.85, "H2": 0.38, "H3": 0.38, "N4": -0.85, "H5": 0.38, "H6": 0.38}, "work_function_eV": {"clean": 5.02, "with_it": 3.98}, "d_band_centre_of_the_bonded_atoms_when_clean_eV": 0.0, "largest_move_of_a_slab_atom_Å": 0.11, "wavenumbers_cm-1": "575i 124 131 165 401 406 527 539 850 923 938 954 1432 1459 3286 3290 3400 3402", "structure_Å": "N1 0.00 0.00 2.21; H2 -0.28 -0.80 2.79; H3 -0.21 0.88 2.70; N4 1.78 -0.02 2.21; H5 2.06 0.78 2.79; H6 1.99 -0.90 2.70; W(s) -0.51 0.00 0.10; W(s) 2.29 -0.02 0.10"}}, "notes": ["No barrier was sought between the gas and its adsorbed state."], "run_times": ["a search for a fragment's poses with the learned potential PET-MAD (70 atoms): 84 s on 16 vCPUs (AMD EPYC).", "a search for a step's saddles with the learned potential PET-MAD (70 atoms): 818 s on 16 vCPUs (Intel Xeon).", "rev-vdW-DF2 search for a saddle and its ends in our DFT code, with the learned potential PET-MAD choosing the steps (70 atoms): 835 s on 16 vCPUs (AMD EPYC).", "rev-vdW-DF2 relaxation of a slab in our DFT code (64 atoms): 78 s on 16 vCPUs (Intel Xeon).", "rev-vdW-DF2 single point on a slab in our DFT code, with a search for lower electronic states, 3 runs (64 to 70 atoms): 122 to 528 s each on 16 vCPUs (AMD EPYC, Intel Xeon).", "r²SCAN+rVV10 single point on a slab in our DFT code, with a search for lower electronic states, 2 runs (64 to 70 atoms): 151 to 214 s each on 16 vCPUs (AMD EPYC, Intel Xeon).", "optB88-vdW single point on a slab in our DFT code, with a search for lower electronic states, 2 runs (64 to 70 atoms): 45 to 62 s each on 16 vCPUs (AMD EPYC).", "RPBE single point on a slab in our DFT code, with a search for lower electronic states, 2 runs (64 to 70 atoms): 29 to 44 s each on 16 vCPUs (AMD EPYC).", "searches for saddles and their ends with a learned potential, and not DFT (70 atoms): 19 s on one shared H100.", "rev-vdW-DF2 force constants of an adsorbate by finite differences in our DFT code (70 atoms): 1,155 s on 16 vCPUs (AMD EPYC)."]}